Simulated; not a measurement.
{"formula": "Ni3S2", "space_group": "R32", "property": "relaxed structure and ground state", "method": {"name": "RPBE", "program": "dft", "in_general": "The crystal is relaxed with density functional theory in a plane-wave PAW code, using RPBE, a GGA functional, with spin. DFT starts from a learned potential's guess (PET-MAD or PET-OMat) where that lies near the starting structure, and from the starting structure too where the guess goes far. A few collinear magnetic orders are tried wherever a moment survives, and the relaxation keeps the starting symmetry unless such an order lowers it. All this is at 0 K, for perfectly ordered crystals, without zero-point energy, spin–orbit coupling, a Hubbard U or long-range dispersion forces."}, "values": {"volume_Å3_per_atom": 13.91, "density_g_per_cm3": 5.74, "formation_energy_eV_per_atom": -0.289, "band_gap_eV": 0.0, "magnetic_order": "none"}, "structure": {"cell": {"a": 5.778, "c": 7.216}, "sites": [["Ni", "9d", 0.7437, 0, 0], ["S", "6c", 0, 0, 0.2432]], "relaxed_in": "RPBE", "starting_structure": "a measured one from the Crystallography Open Database", "before_relaxation": {"space_group": "R32", "cell": {"a": 5.746, "c": 7.135}, "sites": [["Ni", "9d", 0.747, 0, 0], ["S", "6c", 0, 0, 0.245]]}}, "measured": ["Measured at an unlisted temperature: a = 5.746 Å and c = 7.135 Å (Fleet, American Mineralogist 62, 341, 1977; COD 9000564). The relaxed volume is 2.3% larger. In the measured cell, the relaxed fractional coordinates put every atom within 0.02 Å of its measured place."], "notes_on_the_results": {"notes": ["Relaxed Ni₃S₂: space group R32, 5 atoms in the primitive cell, 13.91 Å³ per atom, 5.74 g/cm³", "Neighbours: Ni has 4 S (2 at 2.28 and 2 at 2.30 Å) and 4 Ni (2 at 2.53 and 2 at 2.57 Å). S has 6 Ni (3 at 2.28 and 3 at 2.30 Å).", "Formation energy: −0.289 eV per atom, from ferromagnetic fcc Ni (space group Fm-3m) and orthorhombic S₈ (space group Fddd).", "Magnetism: no moments. No lower state came from starting with parallel spins.", "Band gap (RPBE): none, so it is a metal. The density of states at the Fermi level, averaged over about 0.1 eV, is 0.44 per eV per atom."]}, "run_times": {"this_calculation": ["The learned potential PET-OMat, first guess at the structure, which DFT may not use (5 atoms): 16 s on 4 vCPUs (Intel Xeon).", "RPBE single point, 5 runs (5 atoms): from 4 s (500 k-points, light settings) to 22 s (500 k-points, spin-polarised, light settings) on 4 vCPUs (Intel Xeon), summing to 55 s.", "RPBE relaxation (5 atoms, 9×9×9 k-mesh, 7 steps): 51 s on 4 vCPUs (Intel Xeon).", "RPBE single point with band energies (5 atoms, 686 k-points, bands at 332 k-points): 23 s on 4 vCPUs (Intel Xeon).", "Together these used 9.7 vCPU-minutes."]}}